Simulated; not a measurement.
{"formula": "CrTiNbO6", "space_group": "P4_2nm", "property": "Raman spectrum", "method": {"name": "harmonic modes at Γ, from force constants by displacements in r²SCAN+U, and Born charges and Raman tensors by perturbation theory in PBEsol, with Placzek's formula for a powder's areas at 532 nm and 300 K, off resonance", "program": "The DFT code, with our own scripts for the modes, their symmetries and their areas", "known_error": "In our tests on 11 magnets with a gap, ten of them with a U, half of 62 measured Raman lines were met within 1.2%, and nine in ten within 3.8%."}, "notes": ["Strongest means of largest area. Widths aren't calculated, and a narrow line may stand taller.", "At third order the DFT code takes a magnet only in a GGA without a U, whose gap is usually far too narrow, and the response may then be several times too large. So the lines' areas, the permittivity and any longitudinal frequency are unsettled, and nothing that rests on them counts as a value.", "A mode whose frequency is imaginary or zero has no Raman strength.", "Only a few kinds of bond are examined in naming a mode's motion, so it may also stretch others.", "The magnetic order has less symmetry than the atoms, and the modes are averaged over its domains, so any splitting that it causes is left out.", "Polar modes are given at their transverse frequencies, with only the Raman area that is scattered within about 15 cm⁻¹ of those. Their longitudinal and oblique waves scatter at other frequencies, and are left out of the lines, the total and the shares.", "Scattering by magnons is left out.", "A negative frequency is an imaginary one.", "The remaining notes are on the crystal's structure and ground state.", "In our tests on oxides, the gap in r²SCAN with a U missed measured ones by 0.5 eV on average, and was about as often too wide as too narrow.", "r²SCAN+U can choose the wrong magnetic order, or give one to a crystal that really has none."], "caution": "Some of these results are doubtful; see the notes after them.", "values": {"lines_allowed_by_symmetry": 34, "strongest_line_cm-1": null, "strongest_line_percent_of_area": null, "strongest_line_efficiency_1e-9_per_cm_per_sr": null, "total_efficiency_1e-9_per_cm_per_sr": null, "lines": [{"frequency_cm-1": -57, "symmetry": "E", "area_percent_of_strongest": null, "kinetic_energy_and_motion": "Nb 62%, Ti 37%"}, {"frequency_cm-1": 144, "symmetry": "B1", "area_percent_of_strongest": null, "kinetic_energy_and_motion": "O 100%"}, {"frequency_cm-1": 174, "symmetry": "B2", "area_percent_of_strongest": null, "kinetic_energy_and_motion": "Nb 50%, Ti 23%, Cr 20%"}, {"frequency_cm-1": 178, "symmetry": "E", "area_percent_of_strongest": null, "kinetic_energy_and_motion": "Cr 51%, Ti 22%, O 17%"}, {"frequency_cm-1": 217, "symmetry": "E", "area_percent_of_strongest": null, "kinetic_energy_and_motion": "O 40%, Nb 38%"}, {"frequency_cm-1": 235, "symmetry": "A1", "area_percent_of_strongest": null, "kinetic_energy_and_motion": "O 57%, Nb 25%, Ti 17%; stretches Ti–O and Nb–O"}, {"frequency_cm-1": 264, "symmetry": "E", "area_percent_of_strongest": null, "kinetic_energy_and_motion": "O 82%"}, {"frequency_cm-1": 282, "symmetry": "E", "area_percent_of_strongest": null, "kinetic_energy_and_motion": "Ti 51%, O 29%, Nb 19%"}, {"frequency_cm-1": 304, "symmetry": "B2", "area_percent_of_strongest": null, "kinetic_energy_and_motion": "Nb 33%, Cr 31%, O 25%"}, {"frequency_cm-1": 309, "symmetry": "E", "area_percent_of_strongest": null, "kinetic_energy_and_motion": "O 62%, Cr 27%"}, {"frequency_cm-1": 334, "symmetry": "E", "area_percent_of_strongest": null, "kinetic_energy_and_motion": "O 54%, Cr 42%"}, {"frequency_cm-1": 350, "symmetry": "E", "area_percent_of_strongest": null, "kinetic_energy_and_motion": "O 36%, Cr 30%, Ti 19%"}, {"frequency_cm-1": 355, "symmetry": "B2", "area_percent_of_strongest": null, "kinetic_energy_and_motion": "Ti 43%, Cr 29%, O 27%"}, {"frequency_cm-1": 361, "symmetry": "B1", "area_percent_of_strongest": null, "kinetic_energy_and_motion": "O 100%"}, {"frequency_cm-1": 362, "symmetry": "A1", "area_percent_of_strongest": null, "kinetic_energy_and_motion": "Nb 39%, Ti 33%, Cr 21%"}, {"frequency_cm-1": 380, "symmetry": "B1", "area_percent_of_strongest": null, "kinetic_energy_and_motion": "O 100%"}, {"frequency_cm-1": 386, "symmetry": "E", "area_percent_of_strongest": null, "kinetic_energy_and_motion": "O 93%; stretches Ti–O"}, {"frequency_cm-1": 394, "symmetry": "A1", "area_percent_of_strongest": null, "kinetic_energy_and_motion": "Cr 59%, Ti 30%"}, {"frequency_cm-1": 427, "symmetry": "B2", "area_percent_of_strongest": null, "kinetic_energy_and_motion": "O 93%"}, {"frequency_cm-1": 453, "symmetry": "E", "area_percent_of_strongest": null, "kinetic_energy_and_motion": "O 91%"}, {"frequency_cm-1": 473, "symmetry": "E", "area_percent_of_strongest": null, "kinetic_energy_and_motion": "O 94%"}, {"frequency_cm-1": 487, "symmetry": "E", "area_percent_of_strongest": null, "kinetic_energy_and_motion": "O 85%"}, {"frequency_cm-1": 515, "symmetry": "E", "area_percent_of_strongest": null, "kinetic_energy_and_motion": "O 86%; stretches Nb–O"}, {"frequency_cm-1": 518, "symmetry": "A1", "area_percent_of_strongest": null, "kinetic_energy_and_motion": "O 96%"}, {"frequency_cm-1": 523, "symmetry": "A1", "area_percent_of_strongest": null, "kinetic_energy_and_motion": "O 99%"}, {"frequency_cm-1": 551, "symmetry": "E", "area_percent_of_strongest": null, "kinetic_energy_and_motion": "O 96%; stretches Nb–O"}, {"frequency_cm-1": 552, "symmetry": "B2", "area_percent_of_strongest": null, "kinetic_energy_and_motion": "O 97%; stretches Ti–O"}, {"frequency_cm-1": 607, "symmetry": "B2", "area_percent_of_strongest": null, "kinetic_energy_and_motion": "O 97%; stretches Nb–O"}, {"frequency_cm-1": 617, "symmetry": "A1", "area_percent_of_strongest": null, "kinetic_energy_and_motion": "O 100%; stretches Nb–O"}, {"frequency_cm-1": 682, "symmetry": "B2", "area_percent_of_strongest": null, "kinetic_energy_and_motion": "O 78%; stretches Ti–O"}, {"frequency_cm-1": 692, "symmetry": "A1", "area_percent_of_strongest": null, "kinetic_energy_and_motion": "O 99%"}, {"frequency_cm-1": 730, "symmetry": "B2", "area_percent_of_strongest": null, "kinetic_energy_and_motion": "O 81%; stretches Nb–O"}, {"frequency_cm-1": 788, "symmetry": "A1", "area_percent_of_strongest": null, "kinetic_energy_and_motion": "O 100%; stretches Nb–O"}, {"frequency_cm-1": 826, "symmetry": "B2", "area_percent_of_strongest": null, "kinetic_energy_and_motion": "O 97%; stretches Nb–O and Ti–O"}], "optical_modes_by_where_symmetry_allows_them": {"Raman": "3B1 + 9B2", "Raman and infrared": "8A1 + 14E", "neither Raman nor infrared": "3A2"}, "mean_electronic_permittivity_in_PBEsol": null}, "structure": {"cell": {"a": 4.634, "c": 8.995}, "sites": [["Cr", "2a", 0, 0, 0], ["Ti", "2a", 0, 0, 0.3311], ["Nb", "2a", 0, 0, 0.667], ["O", "4c", 0.1943, 0.1943, 0.1685], ["O", "4c", 0.1951, 0.1951, 0.499], ["O", "4c", 0.1984, 0.1984, 0.8318]], "relaxed_in": "r²SCAN+U (U = 1 eV on Cr and 1.4 eV on Ti)", "starting_structure": "a calculated one from the Materials Project"}, "ground_state": {"method": "r²SCAN+U", "program": "dft", "energy_above_hull_meV_per_atom": 7, "magnetic_order": "antiferromagnetic"}, "notes_on_the_results": {"notes": ["By the unsettled areas, the line of largest area above 50 cm⁻¹, at 692 cm⁻¹ and of symmetry A1, has an efficiency of 6765 × 10⁻⁹ per cm and steradian, and 37% of the area of all the transverse lines above 50 cm⁻¹. Together, they have 18265 × 10⁻⁹ per cm and steradian.", "In the vibration at 692 cm⁻¹, with the largest move of an atom taken as 0.1 Å, the first-order changes of length include +0.02 to +0.07 Å for Ti–O (1.94 to 1.98 Å long, and changing most at 1.98), −0.02 to +0.07 Å for Nb–O (1.97 to 2.00 Å long, and changing most at 1.98) and −0.10 to −0.01 Å for Cr–O (1.98 to 2.00 Å long).", "For the three strongest lines by the unsettled areas, the sites with at least 15% of the kinetic energy are: O2 (80%) in the A1 line at 692 cm⁻¹; O1 (59%), O3 (20%) and O2 (17%) in the A1 line at 518 cm⁻¹; O3 (67%) and O2 (26%) in the A1 line at 523 cm⁻¹. An element's sites are numbered in the structure's order.", "With a least direct gap of only 0.91 eV in PBEsol, the Raman strengths are rough, and in our test a gap of 1.2 eV gave ZnO the wrong strongest line. They grow fast as a gap narrows, so any error in the gap shows in them, and a laser of 2.33 eV that is near the real gap, or above it, gives other strengths, by resonance.", "The lowest frequency is too near zero to tell whether the crystal would distort, since for such a vibration a real one under 60 cm⁻¹ can't be told from an imaginary one.", "Its harmonic spectrum, by frozen waves, has a mode of 63i cm⁻¹ at M, so the crystal may distort at 0 K, and all of this is for the undistorted structure."]}, "run_times": {"this_property": ["r²SCAN+U finite-difference Γ-point phonons with their ground state (36 atoms, 54 k-points, spin-polarised): 28 min on 16 vCPUs (AMD EPYC).", "PBEsol single point (36 atoms, 24 k-points, spin-polarised): 31 s on 4 vCPUs (Intel Xeon).", "PBEsol single point, 2 runs (36 atoms, spin-polarised): 19 s (54 k-points) and 35 s (108 k-points) on 16 vCPUs (Intel Xeon).", "PBEsol DFPT Raman tensors and χ⁽²⁾ with their ground state (36 atoms, 45 k-points, 128-point k-mesh for the field's response in a reduced basis, spin-polarised): 1.9 h on 32 vCPUs (Intel Xeon).", "PBEsol DFPT permittivity and Born charges with their ground state (36 atoms, 54 k-points, further k-points of its own for the field's response, spin-polarised): 4.8 min on 16 vCPUs (Intel Xeon).", "PBEsol single point with band energies, 3 runs (36 atoms, 108 k-points, spin-polarised): from 51 s (bands at 10 k-points) to 2.0 min (bands at 130 k-points) on 16 vCPUs (Intel Xeon), summing to 4.2 min.", "Together these used 70 vCPU-hours."]}}